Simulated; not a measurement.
{"film": "amorphous Ga–Zn oxide (Ga:Zn = 1:1)", "defect": "one added H", "method": "Plane-wave PAW DFT in VASP 6.6.1, with the potentials In_d, Ga_d_GW, Zn, O and H, at 450 eV, in a periodic amorphous cell of about 72 metal atoms, made self-consistent at the one k-point (¼, ¼, ¼). Each run begins with a rough one in PBEsol, which in a charged cell gives a BRMIX warning, as it starts from neutral atoms. Every run is a single point at a structure that r²SCAN relaxed in our DFT code, in a cell that a learned potential had quenched. A defect's structure is a minimum from a search about one site. It needn't be the lowest there, nor its charge the stable one. The cell has one defect for about 100 O, and a uniform background cancels any charge. Its O are matched to the perfect film's by the least movement, which also names any vacant site, and a distance from the defect is from the nearest of that site and its H. The O K edge is the absorption of X-rays by one O's 1s electron, in the dipole approximation, as the mean of three polarisations. The cell is made self-consistent, without spin, with a whole 1s electron or half of one taken from that O and from the cell, in the meta-GGA r²SCAN or LAK. With that density held, the empty levels are found at four special k-points. A line's energy is its level, plus the cost in total energy of the whole hole in the same functional, plus one constant for each method, which puts crystalline ZnO's highest peak at 537.6 eV, the median of seven published spectra, which span 1.1 eV. Lines are Gaussians, 1 eV wide at half height, and there are no vibrations or excitations of a second electron. Everything is for 528 to 548 eV. The edge is where the cross-section first reaches 0.25 Mb, the mean energy is weighted by it, and a peak is a maximum that stands out by 3% of the highest. An initial-state shift is the depth of r²SCAN's 1s level with no hole, less the mean in the perfect cell. For that, the levels of the half of the atoms that lie furthest from the defect are aligned with the perfect cell's. The O is the hydroxyl's, or at a vacancy the one within 4 Å whose level the vacancy changes most, up or down. It's compared with the O at the same site of the perfect film. A film's spectrum would be the mean over all its O. The initial-state shifts aren't corrected for the charged defect's periodic images or background. In, Ga and Zn count as bonded to O within 2.65, 2.35 and 2.5 Å, and to H within 2.45, 2.2 and 2.25, and H to O within 1.3.", "film's_making": "The film is modelled by 8 cubic, periodic and stoichiometric cells of 162 atoms, with no surface and no hydrogen of their own. A learned potential cooled each from a melt, at 10 K/ps from 1,900 to 700 K, at no pressure. r²SCAN relaxed the cells to zero pressure, though a cube keeps a shear stress of about 1 GPa, and aged them: it put a vacancy (neutral, and +2) or a proton at each O, or a hydride beside each metal atom, relaxed, undid that and relaxed again, and kept any form that was over 0.04 eV lower with no O–O or metal–metal bond. A wider search can still find lower ones. A sputtered or ALD film isn't made so, and its structure may differ.", "known_errors": "At three sites in r²SCAN with a whole hole, a 3×3×3 mesh in place of the four k-points changed the cross-section by 1% on average, and moved the edge and peaks by at most 0.1 eV, though a faint peak can come or go. No larger cell was tried, and no second code has repeated a spectrum.", "lab_check": "Six measured peaks of crystalline β-Ga₂O₃, In₂O₃ and Mg(OH)₂ were compared with our nearest ones. On the scale that we had fixed beforehand, from the highest peaks of ZnO and MgO, r²SCAN's with a whole hole were 1.0 eV off on average, or 30% of the peaks' spacing, which misses our bar of 15%. That matched different peaks of MgO, so after seeing the spectra we set the scale here on ZnO alone. On it the miss is 0.5 eV (15%) with a whole hole in either functional, which is no fresh test. Half a hole does as well on the oxides, but gives no separate first peak in the hydroxide. The heights weren't checked, and we found no measured spectrum of a film like these or of a defect.", "series": "O K edges: added H atoms in amorphous Ga–Zn oxide (Ga:Zn = 1:1)", "cell": {"name": "cell 5, site 101", "atoms_with_no_defect": "Ga36 Zn36 O90", "side_Å": 12.7, "film's_density_g/cm³": 5.17}, "charge": "+1", "hydrogen_is": "a hydroxyl", "atoms_within_4_Å_of_the_defect_or_described_below,_by_their_numbers_in_this_cell,_xyz_in_Å": "H 162: 0.00 0.00 0.00; O 121: -0.64 -0.66 -0.29; Ga 17: -0.59 -2.13 0.86; O 110: 1.69 -0.16 1.83; Zn 60: -0.58 -1.16 -2.23; O 138: 2.68 0.96 -0.82; Ga 30: 3.12 -0.02 0.67; O 108: -0.32 -1.99 2.69; Zn 68: 1.41 1.57 2.62; O 76: 1.20 -1.30 -2.90; O 133: 0.66 -3.36 0.43; O 75: -2.76 -0.34 2.15; O 101: -2.26 2.53 -0.95; Zn 47: 2.51 0.12 -2.54; O 132: -0.95 0.31 -3.58; O 151: -2.39 -2.79 0.65; O 119: 2.13 2.86 1.34; Ga 24: 2.65 2.75 -0.41; O 159: -1.27 -2.97 -2.09; Zn 53: 1.50 -1.69 3.17; Zn 44: -3.64 -1.25 0.72; Zn 67: 2.47 -2.98 0.90", "about_this_form": ["The film doesn't go back once this defect is undone, so its changes include a lasting rearrangement."], "O": "atom 121", "is": "a hydroxyl's O", "neighbours_(and_how_many_O_each_metal_has)": "Ga at 1.87 Å (4 O), Zn at 2.00 Å (4 O); H at 0.966 Å", "from_the_defect_Å": 0.97, "in_the_perfect_film": "Ga at 1.83 Å (4 O), Zn at 1.90 Å (3 O), Zn at 1.96 Å (4 O)", "moved_from_there_Å": 0.24, "initial-state_shift_in_r²SCAN_eV": 0.72, "of_which_the_change_from_the_perfect_film_eV": 1.01, "absorption_in_the_perfect_film": {"cross-section_in_Mb_at_every_0.5_eV_from_528_eV": {"r²SCAN, whole hole": "0.00 0.00 0.00 0.00 0.00 0.01 0.04 0.11 0.24 0.43 0.72 0.96 1.00 0.89 0.81 0.82 0.83 0.84 0.93 0.97 0.87 0.67 0.55 0.51 0.47 0.45 0.42 0.38 0.35 0.36 0.38 0.37 0.34 0.33 0.33 0.33 0.32 0.29 0.26 0.28 0.31", "r²SCAN, half a hole": "0.00 0.00 0.00 0.00 0.00 0.02 0.07 0.15 0.25 0.37 0.51 0.67 0.86 0.96 0.91 0.90 0.92 0.97 1.09 1.16 1.14 0.95 0.80 0.73 0.68 0.61 0.54 0.48 0.48 0.49 0.47 0.42 0.39 0.39 0.40 0.39 0.35 0.30 0.29 0.30 0.35", "LAK, whole hole": "0.00 0.00 0.00 0.00 0.00 0.01 0.05 0.13 0.27 0.51 0.78 0.95 0.95 0.88 0.86 0.84 0.78 0.81 0.88 0.90 0.79 0.62 0.53 0.50 0.45 0.42 0.39 0.36 0.33 0.34 0.36 0.36 0.33 0.32 0.32 0.31 0.31 0.28 0.26 0.28 0.32"}, "peaks_in_eV_(and_Mb)": {"r²SCAN, whole hole": "533.8 (1.01), 537.4 (0.97), 543.1 (0.38)", "r²SCAN, half a hole": "534.5 (0.96), 537.7 (1.17)", "LAK, whole hole": "533.7 (0.97), 537.3 (0.90), 543.2 (0.37)"}, "edge_eV": {"r²SCAN, whole hole": 532.04, "r²SCAN, half a hole": 532.01, "LAK, whole hole": 531.94}, "mean_energy_eV": {"r²SCAN, whole hole": 538.28, "r²SCAN, half a hole": 538.65, "LAK, whole hole": 538.18}}, "absorption_with_the_defect": {"cross-section_in_Mb_at_every_0.5_eV_from_528_eV": {"r²SCAN, whole hole": "0.00 0.00 0.00 0.00 0.00 0.00 0.00 0.00 0.00 0.01 0.06 0.18 0.35 0.56 0.83 1.32 1.60 1.42 1.14 0.99 1.00 0.98 0.90 0.87 0.83 0.64 0.50 0.44 0.42 0.43 0.40 0.33 0.29 0.29 0.32 0.35 0.36 0.37 0.39 0.37 0.36", "r²SCAN, half a hole": "0.00 0.00 0.00 0.00 0.00 0.00 0.00 0.00 0.00 0.01 0.04 0.09 0.16 0.25 0.39 0.62 0.90 1.13 1.15 1.11 1.19 1.25 1.22 1.24 1.22 1.06 0.89 0.72 0.65 0.59 0.50 0.43 0.39 0.39 0.40 0.40 0.41 0.43 0.43 0.40 0.40", "LAK, whole hole": "0.00 0.00 0.00 0.00 0.00 0.00 0.00 0.00 0.00 0.03 0.12 0.26 0.44 0.63 0.90 1.32 1.47 1.28 1.08 0.97 0.98 0.94 0.86 0.86 0.81 0.62 0.48 0.42 0.39 0.39 0.37 0.32 0.28 0.27 0.31 0.35 0.37 0.37 0.37 0.36 0.35"}, "peaks_in_eV_(and_Mb)": {"r²SCAN, whole hole": "536.0 (1.60)", "r²SCAN, half a hole": "536.8 (1.17), 538.5 (1.25), 546.7 (0.44)", "LAK, whole hole": "535.9 (1.48)"}, "edge_eV": {"r²SCAN, whole hole": 533.72, "r²SCAN, half a hole": 534.49, "LAK, whole hole": 533.46}, "mean_energy_eV": {"r²SCAN, whole hole": 539.18, "r²SCAN, half a hole": 540.05, "LAK, whole hole": 539.08}}, "change_from_the_perfect_film_eV": {"edge": {"r²SCAN, whole hole": 1.68, "r²SCAN, half a hole": 2.48, "LAK, whole hole": 1.52}, "mean energy": {"r²SCAN, whole hole": 0.9, "r²SCAN, half a hole": 1.4, "LAK, whole hole": 0.89}}, "run_times": ["r²SCAN ground state, with core levels and field gradients, in VASP, 2 runs (162 to 163 atoms): 775 to 818 s each on 16 vCPUs (AMD EPYC).", "r²SCAN single point with a core hole, and its absorption at that density, in VASP, 2 runs (162 to 163 atoms): 2,251 to 2,348 s each on 16 vCPUs (AMD EPYC).", "r²SCAN single point with half a core hole, and its absorption at that density, in VASP, 2 runs (162 to 163 atoms): 1,634 to 1,674 s each on 16 vCPUs (AMD EPYC).", "LAK single point with a core hole, and its absorption at that density, in VASP, 2 runs (162 to 163 atoms): 1,890 to 2,070 s each on 16 vCPUs (Intel Xeon).", "LAK ground state, with core levels and field gradients, in VASP, 2 runs (162 to 163 atoms): 539 to 603 s each on 16 vCPUs (AMD EPYC, Intel Xeon)."]}